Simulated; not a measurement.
{"formula": "ThNiPH", "space_group": "P4/nmm", "property": "orbital make-up of the electronic states", "method": {"name": "r²SCAN, with Löwdin's projections of the states", "program": "our DFT code", "known_error": "In our tests on 61 crystals, our DFT code and VASP agreed within 0.05 eV on a centre and 1 point on a share nine times in ten, but another choice of orbitals often changes a share by 10 to 60% of itself, and typically moves a centre by 0.1 eV, or by 0.3 for an early metal's d and 0.7 for a metal's p."}, "notes": ["Our DFT code projects the states on free atoms' orbitals, made orthogonal by Löwdin's method, and our own script averages over energy, so counts and shares are approximate.", "A shell's centre is the mean energy of the middle 80% of its filled states, over all its element's atoms, and its marks are the means around their 10% and 90% points. Its count includes its share of the bonds, so a formally empty shell has one too.", "Energies are from the Fermi level, and states are counted down to −12 eV, or −17 for Th 6d and P 3p. A shell may have gaps between its marks, so its centre is a mean and needn't be a level. Weight in a distant band can pull a mark far out, and the centre too.", "Densities of states are of both spins, and are converged to about 5%, except beside narrow peaks and in dips. Those at the Fermi level are averaged over about 0.1 eV, so beside a steep edge they take in its tail.", "The rest of the states lies in shells that aren't named, such as most elements' outer s, or in no orbital, as between the atoms. Most metals' empty p shells aren't projected on, so their neighbours' counts and shares take in part of that weight.", "The d shell of Th is wide enough to take in part of the neighbours' states, so its weight in the filled states and at the Fermi level can be too high.", "The f shell of Th is empty in the free atom, so its count is mixed in from other states, and its weight in the filled states and at the Fermi level depends much on the projection.", "These states are calculated without spin–orbit coupling, which would split Th 5f and Th 6d."], "caution": "The crystal's structure or ground state is in some doubt; see the notes after the results.", "values": {"filled_shells": {"Th 6d": {"electrons_per_atom": 2.7, "centre_eV": -4.09, "lower_mark_eV": null, "upper_mark_eV": -1.0}, "Th 5f": {"electrons_per_atom": 0.6, "centre_eV": -2.71, "lower_mark_eV": -5.8, "upper_mark_eV": -0.6}, "Ni 3d": {"electrons_per_atom": 8.9, "centre_eV": -2.45, "lower_mark_eV": -4.5, "upper_mark_eV": -0.9}, "P 3p": {"electrons_per_atom": 3.7, "centre_eV": -4.5, "lower_mark_eV": -6.5, "upper_mark_eV": -1.4}, "H 1s": {"electrons_per_atom": 1.1, "centre_eV": -5.4, "lower_mark_eV": -6.8, "upper_mark_eV": -3.2}}, "states_at_the_fermi_level_per_eV_per_atom": 0.093, "mean_states_per_eV_per_atom_in_ranges_from_the_fermi_level": {"−1.5 to 0 eV": 0.49, "−0.3 to 0 eV": 0.078, "0 to 0.3 eV": 0.11, "0 to 1.5 eV": 0.7}, "shares_at_the_fermi_level_percent": {"Ni 3d": 28, "Th 5f": 26, "P 3p": 24, "Th 6d": 17, "the rest": 5}, "states_at_the_fermi_level_per_eV_per_atom_of_its_element": {"Th 6d": 0.062, "Th 5f": 0.096, "Ni 3d": 0.11, "P 3p": 0.089, "H 1s": 0.001}}, "structure": {"origin_choice": 2, "cell": {"a": 3.964, "c": 7.347}, "sites": [["Th", "2c", 0.25, 0.25, 0.3074], ["Ni", "2a", 0.75, 0.25, 0], ["P", "2c", 0.25, 0.25, 0.8331], ["H", "2b", 0.75, 0.25, 0.5]], "relaxed_in": "r²SCAN", "starting_structure": "a calculated one from the Alexandria database"}, "ground_state": {"method": "r²SCAN", "program": "our DFT code", "energy_above_hull_meV_per_atom": 0, "magnetic_order": "none"}, "notes_on_the_results": {"notes": ["Part of Th 6d lies far down, among the s bands, which pull its lower mark down to −8.7 eV, so that isn't given as a value.", "Within 1.5 eV of the Fermi level the density of states, per eV and atom and averaged over about 0.1 eV, is highest (1.37) at +1.45 eV. Within 1.5 eV of the Fermi level it is lowest (0.074) at −0.05 eV.", "The remaining notes are on the crystal's structure and ground state.", "The ground state's bands, in r²SCAN, touch or overlap only slightly, and that functional can close a real gap."]}, "run_times": {"this_property": ["Our DFT code, r²SCAN single point with density of states (8 atoms, 405 k-points, 2,601-point k-mesh for the density of states): 12 s on 16 vCPUs (Intel Xeon)."]}}